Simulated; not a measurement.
{"formula": "AlAs", "crystal": "AlAs", "space_group": "F-43m", "property": "how much a point defect lowers the lattice thermal conductivity", "of": {"defect": "B between the atoms", "charge": 1, "unpaired_electrons": 0, "masses_amu": {"B": 10.8}, "1e20_per_cm3_as_percent_of_the_atoms": 0.23}, "series": ["Defects between the atoms in AlAs, at a charge of +1, as scatterers of heat", "B between the atoms in AlAs, at each charge, as a scatterer of heat", "B between the atoms in different crystals, at a charge of +1, as a scatterer of heat"], "method": {"programs": "VASP 6.6.1 for the forces, phono3py 4.13 for three-phonon scattering and the Boltzmann equation, FourPhonon 1.3 for four-phonon scattering, and our own scripts for the sum over the three lowest branches, isotope scattering (by Tamura's formula), relaxations, force constants and T-matrix", "steps": ["The defect's spin and starting structure were taken from a separate search of ours in VASP, among several structures. By that search's energies in r²SCAN, set against HSE06's band edges, this is its stable charge for Fermi levels from 0.41 to 1.31 eV above the valence-band top, in a gap of 2.09 eV.", "It was relaxed in r²SCAN in supercells of 64 and 216 sites, and from r²SCAN's structure in HSE06 and in PBEsol in 64, each at that method's own lattice constants, in a uniform background charge. Since one k-point can distort a defect in the small supercell, r²SCAN relaxed it there with 4 symmetric ones, and the force that one alone then leaves was taken out of the other two methods' first relaxations. Its distances and stretching constants are given for the large supercell in r²SCAN, and for the small one in the other two.", "In each of those, force constants were calculated for the guest and its first neighbours, and for any far-moved or spin-bearing atoms and their neighbours, by moves of ±0.02 Å, with symmetry used for equivalent atoms. In r²SCAN's small supercell that was done for the nearest 19 atoms, out to about the second neighbours, and every method takes the outer ones' part from there. HSE06 and PBEsol take the change from the small supercell to the large one from r²SCAN. Further out, to about 11 Å, the change in the force constants comes from the defect's strain and the pure crystal's third-order constants.", "Each phonon's rate of scattering is the T-matrix's, which holds to all orders for one defect in an endless crystal (after Mingo and others, 2010). It's averaged over the defect's orientations, multiplied by the concentration, and added to the phonon's other rates. A rate that is given for a frequency is a weighted mean over the phonons within about 12% of it, each scaled to it as the fourth power (or within about 20% and as the square, for the pure crystal's). So near a sharp resonance it can be far from the rate at that very frequency. Mass and bonds interfere, so their separate parts don't add up to the whole. A resonance here is a frequency at which one scattering channel's phase shift rises through an odd multiple of π/2, where that channel scatters as strongly as it can. It may be sharp or very broad, and is counted only if the shift goes on by at least 0.1π before it falls back. The shifts are found with the crystal's spectrum smoothed over about 0.2% of its highest frequency, so a resonance that needs a sharper feature of that spectrum, such as a flat band's edge, isn't counted. In 200 tests on coarser grids of frequencies and wavevectors, 96% gave the same result within 3%. In the others the lowest resonance moved by up to 60%, or was found on only one grid.", "The pure crystal was relaxed in each method, at 0 K and with no thermal expansion. HSE06's was relaxed in r²SCAN with the hybrid's change in the forces and stress added, as found in a supercell of 64 atoms.", "Its harmonic force constants come from moving each atom by ±0.02 Å, in r²SCAN in a supercell of 216 atoms. HSE06's and PBEsol's are those, plus the method's own difference from r²SCAN in 64 atoms. Each supercell has one k-point, away from Γ, and a cutoff of 420 eV. The dipoles' long-range part has VASP's Born charges in PBEsol, and the electronic permittivity in r²SCAN from our DFT code. It's multiplied by 0.99 in HSE06 and 0.89 in PBEsol, as fitted to their distant force constants.", "Its third- and fourth-order constants were fitted to the forces in small, randomly shaken supercells, in r²SCAN and in PBEsol. HSE06 has no fit of its own. It takes r²SCAN's, with the third order multiplied by 1.01, the ratio of the two methods' cubic forces in one shaken supercell.", "The conductivity is the lattice's alone, with three-phonon, four-phonon and natural isotope scattering, and is a mean over directions unless one is named. Relaxation times were summed over a mesh of 29,791 wavevectors, except in the three lowest branches, which our own script summed over 6,000 distinct ones that crowd towards Γ. There the three- and four-phonon rates are interpolated, with the three-phonon ones near Γ calculated on meshes two and four times as fine. For longer waves than were calculated, both are taken to fall as the square of the frequency. What the full solution of the Boltzmann equation adds to the relaxation times' result was taken from a mesh of 9,261 wavevectors, and the tunnelling between branches was added."], "known_error": "This method missed our pass mark against measurements at 300 K. For 11 impurities that give few free carriers, r²SCAN's added thermal resistivity is typically off by a factor of 1.6, either way, where the mark was 1.5. The worst three are off by 2.5 to 3, and the conductivity itself typically by 22%. Of 21 pairs of their samples that differ clearly, 15 are in the right order. A twelfth impurity gave no result. No interstitial is in that check. It's much worse for dopants that give free carriers. For five in Si, 3C-SiC and GaN, the measured added resistivity is typically four times r²SCAN's, and can be far more, probably because the carriers' own scattering is left out. So these values aren't those of a crystal with that many free carriers. The change in the force constants is cut off beyond the nearest atoms, in every method alike. Against r²SCAN's own forces for a frozen sound wave, on ten dopants, that put the bonds' part of the scattering off by about 10% in the middle of the acoustic band, and by a typical factor of 1.5 (2.7 at worst) at the lowest frequencies tested, either way. Against published calculations of 12 defects, r²SCAN's added resistivity is within 40% for nine. For three shallow dopants it's about two to four times smaller than theirs, which we haven't explained."}, "results": {"r²SCAN": {"mean_conductivity_at_300_K_without_free_carriers_W_per_m_K": {"pure": 99.9, "1e17 per cm³": 99.3, "1e18 per cm³": 94.4, "1e19 per cm³": 70.8, "1e20 per cm³": 31.7, "1e21 per cm³": 10.7}, "defects_per_cm3_that_lower_it_by": {"a tenth": 2e+18, "half": 3.3e+19}, "with_1e20_defects_per_cm3": {"fall_at_300_K_percent": 68, "added_thermal_resistivity_at_300_K_m_K_per_kW": 22, "conductivity_at_300_K_with_part_of_the_scattering_W_per_m_K": {"the change of the bonds alone, as if the guest had no mass": 31.9}, "other_conductivities_W_per_m_K": {"at 200 K": {"pure": 173, "with_defects": 42.4}, "at 400 K": {"pure": 68.4, "with_defects": 25.9}, "at 600 K": {"pure": 39.9, "with_defects": 19.1}, "with boundaries that limit free paths to 20 nm, at 300 K": {"pure": 9.52, "with_defects": 6.8}, "with boundaries that limit free paths to 100 nm, at 300 K": {"pure": 27.6, "with_defects": 13.6}, "with boundaries that limit free paths to 1000 nm, at 300 K": {"pure": 68.7, "with_defects": 21.9}}, "below_which_half_of_the_heat_is_carried_by_relaxation_times_at_300_K": {"frequency_THz": {"pure": 2.5}, "free_path_nm": {"pure": 350}}, "mean_scattering_rates_of_phonons_at_300_K_per_ns": {"0.5 THz": {"in_the_pure_crystal": 1.0}, "1 THz": {"in_the_pure_crystal": 3.3}, "1.5 THz": {"in_the_pure_crystal": 4.8}, "2 THz": {"in_the_pure_crystal": 7.1}, "3 THz": {"in_the_pure_crystal": 18}, "4 THz": {"in_the_pure_crystal": 54}}}, "lowest_resonance": {"frequency_THz": 2.0}, "the_guest's_neighbours": [{"to": "1 As", "distance_Å": 1.85, "stretching_constant_eV_per_Å2": 23.8}, {"to": "1 Al", "distance_Å": 2.02, "stretching_constant_eV_per_Å2": 13.9}, {"to": "1 Al", "distance_Å": 3.15, "stretching_constant_eV_per_Å2": 0.6}, {"to": "2 Al", "distance_Å": 3.17, "stretching_constant_eV_per_Å2": 0.6}], "principal_stiffnesses_against_moving_that_atom_alone_eV_per_Å2": {"B": [2.4, 2.4, 36.3]}}, "HSE06": {"mean_conductivity_at_300_K_without_free_carriers_W_per_m_K": {"pure": 99.6, "1e17 per cm³": 98.9, "1e18 per cm³": 93.9, "1e19 per cm³": 70.5, "1e20 per cm³": 31.6, "1e21 per cm³": 10.6}, "defects_per_cm3_that_lower_it_by": {"a tenth": 2e+18, "half": 3.3e+19}, "with_1e20_defects_per_cm3": {"fall_at_300_K_percent": 68, "added_thermal_resistivity_at_300_K_m_K_per_kW": 22, "conductivity_at_300_K_with_part_of_the_scattering_W_per_m_K": {"the change of the bonds alone, as if the guest had no mass": 31.8}, "other_conductivities_W_per_m_K": {"at 200 K": {"pure": 173, "with_defects": 42.2}, "at 400 K": {"pure": 68.3, "with_defects": 25.8}, "at 600 K": {"pure": 40.2, "with_defects": 19.1}, "with boundaries that limit free paths to 20 nm, at 300 K": {"pure": 9.58, "with_defects": 6.8}, "with boundaries that limit free paths to 100 nm, at 300 K": {"pure": 27.6, "with_defects": 13.6}, "with boundaries that limit free paths to 1000 nm, at 300 K": {"pure": 68.2, "with_defects": 22.0}}, "below_which_half_of_the_heat_is_carried_by_relaxation_times_at_300_K": {"frequency_THz": {"pure": 2.5}, "free_path_nm": {"pure": 360}}, "mean_scattering_rates_of_phonons_at_300_K_per_ns": {"0.5 THz": {"in_the_pure_crystal": 1.1}, "1 THz": {"in_the_pure_crystal": 3.3}, "1.5 THz": {"in_the_pure_crystal": 4.5}, "2 THz": {"in_the_pure_crystal": 7.2}, "4 THz": {"in_the_pure_crystal": 46}}}, "lowest_resonance": {"frequency_THz": 2.0}, "the_guest's_neighbours": [{"to": "1 As", "distance_Å": 1.84, "stretching_constant_eV_per_Å2": 24.6}, {"to": "1 Al", "distance_Å": 2.03, "stretching_constant_eV_per_Å2": 13.7}, {"to": "3 Al", "distance_Å": 3.12, "stretching_constant_eV_per_Å2": 0.6}], "principal_stiffnesses_against_moving_that_atom_alone_eV_per_Å2": {"B": [2.3, 2.3, 36.2]}}, "PBEsol": {"mean_conductivity_at_300_K_without_free_carriers_W_per_m_K": {"pure": 70.6, "1e17 per cm³": 69.7, "1e18 per cm³": 66.3, "1e19 per cm³": 53.6, "1e20 per cm³": 26.6, "1e21 per cm³": 9.88}, "defects_per_cm3_that_lower_it_by": {"a tenth": 2.2e+18, "half": 4.8e+19}, "with_1e20_defects_per_cm3": {"fall_at_300_K_percent": 62, "added_thermal_resistivity_at_300_K_m_K_per_kW": 23, "conductivity_at_300_K_with_part_of_the_scattering_W_per_m_K": {"the change of the bonds alone, as if the guest had no mass": 26.6}, "other_conductivities_W_per_m_K": {"at 200 K": {"pure": 122, "with_defects": 36.0}, "at 400 K": {"pure": 48.3, "with_defects": 21.5}, "at 600 K": {"pure": 28.2, "with_defects": 15.5}, "with boundaries that limit free paths to 20 nm, at 300 K": {"pure": 8.2, "with_defects": 5.86}, "with boundaries that limit free paths to 100 nm, at 300 K": {"pure": 21.5, "with_defects": 11.3}, "with boundaries that limit free paths to 1000 nm, at 300 K": {"pure": 47.8, "with_defects": 18.6}}, "below_which_half_of_the_heat_is_carried_by_relaxation_times_at_300_K": {"frequency_THz": {"pure": 2.1}, "free_path_nm": {"pure": 310}}, "mean_scattering_rates_of_phonons_at_300_K_per_ns": {"0.5 THz": {"in_the_pure_crystal": 1.4}, "1 THz": {"in_the_pure_crystal": 3.4}, "1.5 THz": {"in_the_pure_crystal": 5.1}, "2 THz": {"in_the_pure_crystal": 14}, "3 THz": {"in_the_pure_crystal": 35}, "4 THz": {"in_the_pure_crystal": 43}}}, "the_guest's_neighbours": [{"to": "1 As", "distance_Å": 1.92, "stretching_constant_eV_per_Å2": 17.0}, {"to": "1 Al", "distance_Å": 2.15, "stretching_constant_eV_per_Å2": 6.7}, {"to": "3 Al", "distance_Å": 2.5, "stretching_constant_eV_per_Å2": 0.5}], "principal_stiffnesses_against_moving_that_atom_alone_eV_per_Å2": {"B": [3.0, 3.0, 24.5]}}}, "structure": {"host": {"cell_in_Å": {"r²SCAN": {"a": 5.677}, "HSE06": {"a": 5.676}, "PBEsol": {"a": 5.682}}, "sites_in_r²SCAN": [["Al", "4a", 0.0, 0.0, 0.0], ["As", "4c", 0.25, 0.25, 0.25]], "starting_structure": "a measured one from the Crystallography Open Database"}, "the_guest's_place_in_r²SCAN_as_fractions_of_the_cell": [0.155, 0.655, 0.653], "nearby_atoms_in_r²SCAN_in_Å_from_the_guest_with_x_along_a_and_y_in_the_plane_of_a_and_b": [["B", 0.0, 0.0, 0.0], ["As", 1.06, 1.06, 1.08], ["Al", -1.17, -1.17, -1.17], ["Al", 2.12, 2.12, -0.96], ["Al", -0.97, 2.13, 2.14], ["Al", 2.13, -0.97, 2.14], ["As", -2.39, -2.39, 0.55], ["As", -2.4, 0.54, -2.39], ["As", 0.54, -2.4, -2.39], ["As", -2.31, 3.38, 0.53], ["As", 0.52, 3.38, -2.3], ["As", 3.38, -2.31, 0.53], ["As", 3.38, 0.52, -2.3], ["As", -2.31, 0.52, 3.39], ["As", 0.52, -2.31, 3.39], ["Al", -3.74, 1.94, -0.88], ["Al", -0.89, 1.94, -3.73], ["Al", 1.94, -3.74, -0.88], ["Al", 1.94, -0.89, -3.73], ["Al", -3.74, -0.89, 1.95], ["Al", -0.89, -3.74, 1.95]]}, "notes": {"on all the methods": ["These values are for this defect alone, spread at random, with no clusters or precipitates. The higher concentrations may be far more than the crystal can dissolve.", "A charged defect comes with free carriers or with other defects that balance its charge, and their own scattering is left out, as is any heat that carriers conduct. For a shallow dopant, the free carriers can scatter more than the dopant does.", "The charge's pull on the ions is included only within the supercell. In 16 tests in r²SCAN, carrying it on to 11 Å by Coulomb's law typically raised the added resistivity by about 10% (from −4 to +21%), so it's probably a little low here, unless other charges screen that pull. The rates at the lowest frequencies typically rose by half, and at most nearly threefold, while some others fell. In 56 more tests it moved the lowest resonance by over 10% in about a tenth, and at most by a factor of two.", "Spin–orbit coupling is left out.", "In r²SCAN, the added resistivity at 1e20 per cm³ changes by 1.1% without the finest mesh of wavevectors, by relaxation times, and by under 0.1% if the second neighbours' own force constants come from the strain alone.", "In the small supercell, one k-point leaves a force of up to 0.12 eV/Å in r²SCAN on the structure that was relaxed with several. So the defect feels its periodic images strongly there, and the other methods' differences from r²SCAN are less sure.", "The pure crystal's own force constants and scattering rates were calculated once beforehand, in 100 core-hours, which the runs below leave out.", "VASP prints its BRMIX warning once in a charged cell's first, rough run, since that starts from neutral atoms' density. That one is harmless."], "on PBEsol": ["One distortion of the atoms around the defect is nearly unstable, with 4.2% of its stiffness in the pure crystal. Small errors in the force constants then matter much, so these values are rough.", "Relaxed with one k-point, it left r²SCAN's structure. So it was relaxed again with 4 symmetric ones, from both structures. The lower result is used, or that from r²SCAN's if they lie within 3 meV. That structure still differs from r²SCAN's."]}, "run_times": ["r²SCAN relaxation in VASP, 4 runs (65 to 217 atoms): 82 to 1,284 s each on 32 vCPUs (AMD EPYC, Intel Xeon).", "r²SCAN relaxation in VASP (65 atoms): 59 s on 16 vCPUs (AMD EPYC).", "r²SCAN force constants in VASP (65 atoms): 1,391 s on 16 vCPUs (AMD EPYC).", "the change in the force constants, and the supercell's stability, 10 runs: 1 to 3 s each on 4 vCPUs (AMD EPYC, Intel Xeon).", "r²SCAN force constants in VASP, 5 runs (217 atoms): 1,110 to 1,460 s each on 32 vCPUs (AMD EPYC, Intel Xeon).", "the change in the force constants, matched between the supercells, 3 runs: 3 s each on 4 vCPUs (Intel Xeon).", "the T-matrix, and the Boltzmann equation in phono3py, 3 runs: 297 to 489 s each on 16 vCPUs (AMD EPYC, Intel Xeon).", "the scattering's phase shifts, for any resonances, 3 runs: 64 to 83 s each on 16 vCPUs (Intel Xeon).", "HSE06 relaxation in VASP (65 atoms): 396 s on 16 vCPUs (AMD EPYC).", "HSE06 force constants in VASP, 2 runs (65 atoms): 742 to 2,106 s each on 16 vCPUs (AMD EPYC, Intel Xeon).", "PBEsol relaxation in VASP, 5 runs (65 atoms): 29 to 322 s each on 16 vCPUs (AMD EPYC, Intel Xeon).", "PBEsol force constants in VASP, 2 runs (65 atoms): 345 to 381 s each on 16 vCPUs (Intel Xeon).", "PBEsol relaxation in VASP, 3 runs (65 atoms): 43 to 645 s each on 32 vCPUs (AMD EPYC)."]}